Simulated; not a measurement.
{"formula": "In2(C2O4)(SeO3)2·4H2O", "space_group": "P-1", "property": "surface energy and band edges", "of": {"face": "(1 -2 0)", "termination": "H (out of SeH), with OH (out of In2C2O10H2) at 0.60 Å, 2 H at 1.17 Å, O at 1.55 Å, O at 2.67 Å, SeH at 3.14 Å, In2C2O9H (out of In2C2O10H2) at 3.61 Å, Se (out of SeH) at 4.03 Å and 2 H at 4.29 Å beneath it as cut"}, "method": {"name": "r²SCAN+rVV10 on a slab", "program": "dft"}, "notes": ["The cut isn't flat, but goes round some atoms.", "The slab is bare and stoichiometric. A learned potential (PET-OMat) chose its cut and starting positions, from which r²SCAN+rVV10 relaxed it, with its middle held.", "The remaining notes are on the crystal's structure and ground state.", "The gap in r²SCAN+rVV10 is typically 20 to 30% too narrow, by our tests."], "caution": "Some of these results are doubtful; see the notes after them.", "values": {"surface_energy_J_per_m2": null, "ionisation_energy_eV": null, "electron_affinity_eV": null}, "structure": {"cell": {"a": 5.192, "b": 6.742, "c": 9.393, "alpha": 102.73, "beta": 102.87, "gamma": 105.68}, "sites": [["In", "2i", 0.1153, 0.0386, 0.3283], ["H", "2i", 0.1303, 0.6825, 0.7639], ["H", "2i", 0.1127, 0.4807, 0.908], ["H", "2i", 0.1969, 0.7042, 0.6075], ["H", "2i", 0.3808, 0.6902, 0.9914], ["C", "2i", 0.1476, 0.0824, 0.0182], ["Se", "2i", 0.4629, 0.6618, 0.3556], ["O", "2i", 0.0504, 0.6983, 0.6612], ["O", "2i", 0.1868, 0.6356, 0.9269], ["O", "2i", 0.2193, 0.1333, 0.9078], ["O", "2i", 0.2141, 0.1398, 0.5934], ["O", "2i", 0.2332, 0.7638, 0.2671], ["O", "2i", 0.2971, 0.1545, 0.1546], ["O", "2i", 0.4586, 0.7252, 0.5411]], "relaxed_in": "r²SCAN+rVV10", "starting_structure": "a calculated one from the Materials Project", "slab": {"atoms": 112, "thickness_A": 12.5, "surface_cell": {"a": 9.39, "b": 10.74, "gamma": 69.3}}}, "ground_state": {"method": "r²SCAN+rVV10", "program": "dft", "energy_above_hull_meV_per_atom": 37, "magnetic_order": "none"}, "notes_on_the_results": {"notes": ["More than 3.5 Å below the face, neighbouring atoms move 1.5 Å against each other as the slab relaxes, so it may no longer be a piece of this crystal. So its figures are unreliable, and none is given as a value.", "The cut breaks 2.1 In–O (2.11 Å) bonds per nm², besides 2.1 H–O (1.60 Å) contacts and 4.2 H···O (1.98 to 2.13 Å) hydrogen bonds, for the two new faces together."], "on_the_method": {"known_error": "None applies, since it gives no value."}}, "run_times": {"this_property": ["The learned potential PET-OMat, first guess at the structure, which DFT may not use (28 atoms): 11 s on 4 vCPUs (Intel Xeon).", "The learned potential PET-OMat, screening and relaxations of candidate slabs, 4 runs: from 6.0 min (at most 200 atoms, 1 face) to 14 min (at most 128 atoms, 14 faces) on 16 vCPUs, summing to 33 min.", "r²SCAN+rVV10 relaxation in a fixed cell, 6 runs (cell with vacuum): from 26 s (84 atoms, 8 k-points, 5 steps) to 1.9 min (112 atoms, 4 k-points, 16 steps) on 16 vCPUs (AMD EPYC), summing to 5.5 min.", "r²SCAN+rVV10 single point, 11 runs: from 5 s (28 atoms, 48 k-points) to 32 s (112 atoms, 6 k-points, cell with vacuum) on 16 vCPUs (AMD EPYC), summing to 2.9 min.", "r²SCAN+rVV10 single point with band energies, 4 runs: from 4 s (28 atoms, 24 k-points, bands at 1 k-point) to 41 s (84 atoms, 12 k-points, bands at 22 k-points, cell with vacuum) on 16 vCPUs (AMD EPYC), summing to 80 s.", "HSE06 single point with band energies (28 atoms, 24 k-points, bands at 4 k-points): 17 s on 16 vCPUs (AMD EPYC).", "HSE06 single point, 2 runs (56 atoms, 6 k-points, cell with vacuum): 55 to 59 s each on 16 vCPUs.", "Together these used 12 vCPU-hours.", "These runs were for 4 cuts of its faces together."]}}